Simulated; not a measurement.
{"formula": "PrV2O6(IO3)", "space_group": "Pbcm", "property": "lattice thermal conductivity", "of": {"temperature_K": 600}, "method": {"name": "the phonons' Boltzmann equation with three-phonon, four-phonon and isotope scattering, and wave-like tunnelling between branches, on forces from r²SCAN", "program": "Our DFT code, phono3py 4.13 and FourPhonon 1.3, with our own scripts for the force constants", "known_error": "In our test of r²SCAN near 300 K on 7 crystals with such strongly damped phonons, it was typically a factor of 1.4 from the measured value, and mostly too low."}, "notes": ["The conductivity is a mean over directions, for the perfect lattice as it is at 0 K, whether or not that survives to this temperature.", "The force constants were fitted to the forces in 36 randomly displaced supercells, with Born charges found by perturbation theory in our DFT code with r²SCAN.", "The strongest bonds set the cubic forces' share, which says little of a loosely held atom.", "The carriers' medians are weighted by the heat that each mode carries, and that of the free path needn't be the product of the other two. These medians follow whichever modes still carry the heat, so more scattering can raise them.", "The carriers' speed along a direction is only its part that way, and the figures that name no direction are of the mean.", "Branches are counted from the lowest at each wavevector.", "The phonons' mesh has 75 wavevectors, and a listed mode's share of the heat is that of all its equivalent wavevectors together. The modes nearest Γ also stand for the longer waves that the mesh misses, so their shares, and those of the lowest frequencies, depend on the mesh. The four-phonon rates are sampled at random, so the lifetime and share of a mode that is scattered mostly that way can be far off.", "Tunnelling between branches is in the conductivity, and is left out of the shares of the heat and of the medians.", "The 4f levels of Pr, which scatter phonons and hold heat in a real crystal, are left out.", "An element's sites are numbered in the order in which the structure lists them.", "Wavevectors q are in the reciprocal axes of the conventional cell.", "Our tests of these vibrations against measurement had no crystal with a partly filled 4f shell in the core.", "The values leave out spin–orbit coupling.", "The remaining notes are on the crystal's structure and ground state.", "Pr is calculated as trivalent, with its 4f electrons held in the core, so their moment and levels are left out. Its PAW file is pslibrary's, regenerated with an added f projector that was set by agreement with VASP.", "Pr's filled 4f level can really lie above the anions' bands, and narrow the gap greatly.", "The gap in r²SCAN is usually too narrow, unless a real 4f level lies inside it.", "The ground state's values with spin–orbit coupling are our DFT code's without it, plus the changes that VASP finds in r²SCAN, since our DFT code can't add it with our PAW files that hold 4f electrons in the core."], "caution": "Some of these results are doubtful; see the notes after them.", "structure": {"cell": {"a": 7.063, "b": 14.537, "c": 7.247}, "sites": [["Pr", "4d", 0.149, 0.0481, 0.25], ["V", "4c", 0.4667, 0.25, 0], ["V", "4d", 0.181, 0.7716, 0.25], ["I", "4d", 0.2969, 0.4438, 0.25], ["O", "4c", 0.7402, 0.25, 0], ["O", "4d", 0.0114, 0.695, 0.25], ["O", "4d", 0.0843, 0.8746, 0.25], ["O", "4d", 0.4668, 0.7782, 0.25], ["O", "4d", 0.4763, 0.9982, 0.25], ["O", "8e", 0.1746, 0.51, 0.0712], ["O", "8e", 0.3337, 0.1587, 0.0435]], "relaxed_in": "r²SCAN", "starting_structure": "a measured one from the Crystallography Open Database"}, "values": {"conductivity_W_per_m_K": 1.3, "conductivity_by_axis_W_per_m_K": {"a": 1.1, "b": 0.91, "c": 2.0}, "isotopically_pure_conductivity_W_per_m_K": 1.3, "conductivity_in_100_nm_grains_W_per_m_K": 1.3, "conductivity_by_axis_within_one_100_nm_grain_W_per_m_K": {"a": 1.0, "b": 0.85, "c": 1.9}, "frequency_below_which_heat_is_carried_in_100_nm_grains_cm-1": {"50%": 78, "90%": 611}, "percent_of_heat_by_the_lowest_three_branches_in_100_nm_grains": 36, "lattice_thermal_diffusivity_mm2_per_s": 0.5, "isochoric_heat_capacity_MJ_per_m3_K": 2.63, "heat_carriers": {"median_free_path_nm": 2.1, "median_speed_km_per_s": 2.2, "median_lifetime_ps": 1.1, "percent_of_heat_capacity_that_carries_half_the_heat": 1.9}, "heat_carriers_along_the_best_direction": {"median_speed_km_per_s": 1.9, "median_lifetime_ps": 0.57, "percent_of_heat_capacity_that_carries_half_the_heat": 3.2}, "heat_carriers_along_the_worst_direction": {"median_speed_km_per_s": 1.8, "median_lifetime_ps": 3.6, "percent_of_heat_capacity_that_carries_half_the_heat": 0.19}, "frequency_below_which_heat_is_carried_cm-1": {"50%": 71, "90%": 558}, "percent_of_heat_by_frequency_cm-1": {"0 to 100": 61, "100 to 200": 10, "200 to 300": 8, "300 to 400": 7, "400 to 500": 2, "500 to 600": 3, "600 to 700": 4, "700 to 800": 2, "over 800": 3}, "percent_of_heat_by_branch": {"1": 16, "2": 19, "3": 5, "4": 2, "5": 6, "6": 2, "7 to 156": 49}, "modes_that_carry_the_most_heat": [{"branch": 2, "at": "q = (0, 1/3, 0)", "equivalent_wavevectors": 2, "frequency_cm-1": 20, "speed_km_per_s": 2.5, "lifetime_ps": 17, "percent_of_heat": 3.9}, {"branch": 2, "at": "q = (1/5, 0, 1/5)", "equivalent_wavevectors": 4, "frequency_cm-1": 43, "speed_km_per_s": 3.0, "lifetime_ps": 4.5, "percent_of_heat": 2.9}, {"branch": 1, "at": "q = (0, 0, 1/5)", "equivalent_wavevectors": 2, "frequency_cm-1": 24, "speed_km_per_s": 2.5, "lifetime_ps": 11, "percent_of_heat": 2.9}, {"branch": 2, "at": "q = (0, 1/3, 1/5)", "equivalent_wavevectors": 4, "frequency_cm-1": 38, "speed_km_per_s": 3.0, "lifetime_ps": 4.3, "percent_of_heat": 2.7}, {"branch": 2, "at": "q = (1/5, 1/3, 0)", "equivalent_wavevectors": 4, "frequency_cm-1": 32, "speed_km_per_s": 2.5, "lifetime_ps": 5.9, "percent_of_heat": 2.6}, {"branch": 3, "at": "q = (1/5, 0, 0)", "equivalent_wavevectors": 2, "frequency_cm-1": 49, "speed_km_per_s": 4.5, "lifetime_ps": 2.7, "percent_of_heat": 2.5}, {"branch": 1, "at": "q = (0, 1/3, 0)", "equivalent_wavevectors": 2, "frequency_cm-1": 18, "speed_km_per_s": 2.3, "lifetime_ps": 12, "percent_of_heat": 2.4}, {"branch": 1, "at": "q = (1/5, 1/3, 1/5)", "equivalent_wavevectors": 8, "frequency_cm-1": 38, "speed_km_per_s": 2.2, "lifetime_ps": 3.8, "percent_of_heat": 2.4}], "heat_capacity_weighted_anharmonic_linewidth_percent_of_frequency": 6.7, "that_linewidth_without_four_phonon_scattering_percent": 4.2, "cubic_forces_at_classical_thermal_displacements_percent_of_harmonic": 21, "four_phonon_percent_of_heat_carrying_phonons_scattering": 27, "tunnelling_percent_of_conductivity": 49}, "ground_state": {"method": "r²SCAN", "program": "our DFT code", "energy_above_hull_meV_per_atom": 0, "magnetic_order_without_4f_moments": "none"}, "notes_on_the_results": {"notes": ["The conductivity would be 26% higher without four-phonon scattering, and unchanged in the relaxation-time approximation.", "Our own correction for the longest sound waves, which phono3py's mesh samples poorly, gives 7% of the conductivity.", "The grains' walls are taken to scatter every phonon. The conductivity in grains includes 0.65 W/(m K) of tunnelling, which was calculated again with the walls' scattering added to the modes' widths. The values by axis within one grain include tunnelling.", "Tunnelling isn't calculated again for the mean values without four-phonon scattering and with one isotope of each element, but is held at 0.65 W/(m K).", "By the fitted force constants, the lowest optical mode at Γ is 44 cm⁻¹, moving the atoms mostly along a, with 33% of its kinetic energy on Pr, 31% on I and 31% on O (14% on O6 and 10% on O5); and the lowest mode of the waves that double the cell, at q = (0, 1/2, 0), is 27 cm⁻¹, moving the atoms mostly along a, with 29% of its kinetic energy on Pr, 28% on O, 26% on I and 17% on V. Under 40 cm⁻¹ the fit can be off by tens of cm⁻¹, and can hide a weak instability. A mode can be low because its atoms are heavy, so these shares needn't show which atom is held most loosely.", "At 600 K its phonons are strongly damped. Heat then also shifts their frequencies, which is left out, and can change the value by a third or more.", "A separate calculation of its harmonic spectrum, by frozen waves, found no imaginary mode at its own wavevectors."]}, "run_times": {"this_property": ["Drawing of randomly displaced supercells: 4 s on 4 vCPUs (AMD EPYC).", "Our DFT code, r²SCAN single point, 40 runs: from 22 s (156 atoms, 2 k-points) to 3.7 min (260 atoms, 6 k-points) on 16 vCPUs, summing to 43 min.", "Our DFT code, r²SCAN DFPT permittivity and Born charges with their ground state (52 atoms, 24 k-points, 96-point k-mesh for the field's response in a reduced basis): 22 min on 16 vCPUs (Intel Xeon).", "phono3py and FourPhonon, phonon Boltzmann transport with three-phonon scattering and randomly sampled four-phonon processes, after a fit of force constants to given forces (52 atoms, 75 three-phonon q-points): 16 min on 16 vCPUs (AMD EPYC).", "Together these used 22 vCPU-hours."]}}